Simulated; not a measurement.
{"formula": "C32H30N4O4", "space_group": "P-1", "property": "refractive index and optical absorption", "method": {"name": "r²SCAN+rVV10 by independent particles, moved to HSE06's gap, without excitons, local fields, phonons or spin–orbit coupling", "program": "dft", "known_error": "In our tests on three crystals of molecules or rare-gas atoms the refractive index was 6 to 9% too high, partly because their relaxed cells are denser than the measured ones."}, "notes": ["Local fields, which are strong in a molecule or a molecular ion, would lower the index most along its bonds, and can halve the birefringence, though they hardly changed a carbonate's.", "The onsets rest on HSE06's gap, which is too narrow in such crystals, and leave out excitons, which lower a real edge and so take back much of that error, or reverse it. In our two tests, that gap lay 0.3 and 0.4 eV above the measured edge of absorption.", "Coordinates of k are in the reciprocal axes of the conventional cell.", "The remaining notes are on the crystal's structure and ground state.", "In a crystal of molecules, the gap in r²SCAN+rVV10 was typically 35 to 45% narrower than by G₀W₀ in our tests."], "caution": "Some of these results are doubtful; see the notes after them.", "structure": {"cell": {"a": 8.002, "b": 8.772, "c": 10.7, "alpha": 93.46, "beta": 108.55, "gamma": 109.18}, "sites": [["C", "2i", 0.0058, 0.1206, 0.205], ["C", "2i", 0.0283, 0.0454, 0.8019], ["C", "2i", 0.0444, 0.569, 0.8941], ["C", "2i", 0.0704, 0.5958, 0.1262], ["C", "2i", 0.0918, 0.6377, 0.7768], ["C", "2i", 0.1148, 0.6641, 0.0217], ["C", "2i", 0.1376, 0.8232, 0.7931], ["C", "2i", 0.2042, 0.1498, 0.8053], ["C", "2i", 0.2546, 0.5932, 0.7611], ["C", "2i", 0.3377, 0.0826, 0.8025], ["C", "2i", 0.3532, 0.852, 0.4834], ["C", "2i", 0.3566, 0.4732, 0.6183], ["C", "2i", 0.4233, 0.6255, 0.8681], ["C", "2i", 0.4379, 0.4223, 0.1535], ["C", "2i", 0.4573, 0.0943, 0.4031], ["C", "2i", 0.4721, 0.501, 0.2811], ["H", "2i", 0.0273, 0.4639, 0.4111], ["H", "2i", 0.0817, 0.9084, 0.1987], ["H", "2i", 0.1273, 0.6711, 0.2249], ["H", "2i", 0.1418, 0.2067, 0.2104], ["H", "2i", 0.2039, 0.7929, 0.0401], ["H", "2i", 0.2364, 0.2804, 0.809], ["H", "2i", 0.2545, 0.8923, 0.5158], ["H", "2i", 0.2924, 0.7188, 0.4525], ["H", "2i", 0.3227, 0.4131, 0.5169], ["H", "2i", 0.3048, 0.399, 0.0722], ["H", "2i", 0.3671, 0.5397, 0.3023], ["H", "2i", 0.3613, 0.1411, 0.4334], ["H", "2i", 0.4448, 0.6873, 0.9658], ["H", "2i", 0.475, 0.1589, 0.8015], ["H", "2i", 0.4748, 0.1387, 0.3132], ["O", "2i", 0.0716, 0.4368, 0.3407], ["O", "2i", 0.3743, 0.9194, 0.3687], ["N", "2i", 0.2222, 0.5198, 0.6387], ["N", "2i", 0.3068, 0.9223, 0.7977]], "relaxed_in": "r²SCAN+rVV10", "starting_structure": "a measured one from the Crystallography Open Database"}, "values": {"refractive_index_at_long_wavelengths": 1.71, "electronic_permittivity": 2.91, "refractive_index_at_589_nm": 1.74, "refractive_index_at_589_nm_by_polarisation": {"at 36° from c": 1.68, "at 50° from b": 1.75, "at 28° from a": 1.79}, "birefringence_at_long_wavelengths": 0.103, "birefringence_at_589_nm": 0.113, "abbe_number": 30, "onset_of_direct_absorption_at_1_per_μm_eV": 4.76, "onset_above_band_gap_eV": 0.05, "onset_of_direct_absorption_at_10_per_μm_eV": 5.12, "direct_absorption_at_589_nm_per_μm": 0, "efficiency_of_an_ideal_solar_cell_0.5_μm_thick_by_direct_absorption_percent": 0.0}, "ground_state": {"method": "r²SCAN+rVV10", "program": "dft", "energy_above_hull_meV_per_atom": 224, "magnetic_order": "none"}, "notes_on_the_results": {"notes": ["Every transition is moved up by 1.18 eV, which makes the least direct gap 4.73 eV, as in HSE06. The band gap in HSE06 is 4.71 eV, and without phonons nothing is absorbed between the two.", "The transition across r²SCAN+rVV10's least direct gap, at the zone-boundary point k = (0.5, 0, 0), is forbidden or nearly so: its Kane energy 2|p|²/m is under 0.01 eV. The first transition at that point whose mean Kane energy is 1 eV or more lies 1.26 eV higher.", "Some polarisation reaches 1 per μm at 4.73 eV, but from 4.81 to 5.04 eV none does, and only at 5.49 eV do they all. The first polarisation lies at 33° from a and the last at 43° from a, 69° apart. In between, the strongest absorption falls back to 0.13 per μm, at 4.98 eV.", "Up to 12 eV, the mean ε₂, smoothed by 0.1 eV, has peaks of 0.66 at 5.2 eV, 4.7 at 6.0 eV and 4.6 at 7.0 eV.", "A weaker band lies below the main absorption, and the onset at 1 per μm may be either's."]}, "run_times": {"this_property": ["HSE06 single point with band energies (70 atoms, 12 k-points, bands at 7 k-points): 38 s on 32 vCPUs (Intel Xeon).", "r²SCAN+rVV10 single point with independent-particle optics (70 atoms, 36 k-points, 265 bands, k·p interpolation between the k-points): 1.7 min on 16 vCPUs (Intel Xeon).", "r²SCAN+rVV10 single point with independent-particle optics (70 atoms, 36 k-points, 1 k-point for the optics, 104 empty bands): 81 s on 16 vCPUs (Intel Xeon).", "Together these used 70 vCPU-minutes."]}}